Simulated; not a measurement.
{"formula": "HfFe2P2", "space_group": "I4/mmm", "property": "plasma frequency and Fermi velocity", "method": {"name": "r²SCAN", "program": "The DFT code and BoltzTraP2 26.3.1", "known_error": "In our tests on 28 metals, its plasma frequencies missed the measured ones by 13% in the median and were mostly too high, most of all in the magnets Fe and FeSn, at 1.7 and 2.6 times the measured."}, "notes": ["BoltzTraP2 interpolated the bands from 330 irreducible k-points. The sums over the Fermi surface are at 300 K, without spin–orbit coupling. The plasma frequency is Drude's, unscreened. All electrons are taken to have one mean free path λ, which isn't calculated. Correlations that make electrons heavier are left out.", "The remaining notes are on the crystal's structure and ground state.", "r²SCAN puts the magnetic metals Cr, Fe and Co too low in energy beside many of their compounds, so one that has been made can seem unstable, most of all where that element is among its competing phases."], "values": {"plasma_frequency_eV": 4.25, "rms_fermi_velocity_1e5_m_per_s": 4.68, "resistivity_times_mean_free_path_1e-16_ohm_m2": 13.1, "lowest_plasma_frequency_eV": 3.78, "highest_plasma_frequency_eV": 5.05, "resistivity_times_mean_free_path_along_best_axis_1e-16_ohm_m2": 9.8, "resistivity_times_mean_free_path_along_worst_axis_1e-16_ohm_m2": 15.8}, "structure": {"cell": {"a": 3.699, "c": 9.061}, "sites": [["Hf", "2a", 0, 0, 0], ["Fe", "4d", 0, 0.5, 0.25], ["P", "4e", 0, 0, 0.3749]], "relaxed_in": "r²SCAN", "starting_structure": "a calculated one from the Open Quantum Materials Database"}, "ground_state": {"method": "r²SCAN", "program": "dft", "energy_above_hull_meV_per_atom": 64, "magnetic_order": "none"}, "notes_on_the_results": {"notes": ["The plasma frequency is 3.78 eV in the ab plane and 5.05 along c, with a root mean square of 4.25. On their own k-mesh, these sums have 0.39 states per eV and atom at the Fermi level.", "The resistivity times λ is 15.8 × 10⁻¹⁶ Ω m² in the ab plane and 9.80 along c, with a harmonic mean of 13.1."]}, "run_times": {"this_property": ["r²SCAN single point with band energies, 3 runs (5 atoms, 864 k-points): from 13 s (bands at 108 k-points) to 19 s (bands at 320 k-points) on 4 vCPUs (Intel Xeon), summing to 51 s.", "BoltzTraP2, band interpolation and Boltzmann transport, 2 runs (5 atoms, 3 bands): 4 s (108 irreducible k-points) and 4 s (330 irreducible k-points) on 4 vCPUs (AMD EPYC).", "Together these used 3.9 vCPU-minutes."]}}